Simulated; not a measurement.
{"material": "amorphous Al₆₇Si₃₃ oxide", "family": "silicate glasses and oxynitrides", "design": {"base": "Al", "second": "Si", "second_percent": 33, "third": null, "third_percent": 0, "fourth": null, "fourth_percent": 0, "nitrogen": 0}, "nominal_atomic_percent": {"Al": 25.14, "O": 62.48, "Si": 12.38}, "method": "The learned potential PET-MAD-S 1.6 cooled 6 melts of about 100 atoms (starting temperature 3600 to 4100 K) at 80 to 91 K/ps, with its pressure corrected to DFT's, to 45% of their starting temperature, and then to 300 K in a few ps. r²SCAN+rVV10 then relaxed each glass's atoms and volume at 0 K. Springs kept the hot anions from pairing. So fast a quench leaves more disorder than a real glass has, and the composition may really crystallise or unmix. VASP then calculated the cells in r²SCAN+rVV10 at one k-point, without spin. A cell counts as relaxed if no force is over 0.15 eV/Å. A learned potential proposes how the ions follow a strain or a field, and directions in which it slides are pinned. That can leave one cell's modulus a fifth too high. The moduli are Voigt's averages, an upper bound. Neighbours are counted within 1.32 times the cation's usual distance to its three nearest anions, and their means are over the cations. The mean bond length averages each kind of bond's median. The formation energy is from the elements' crystals and molecules, whose runs had their own cutoff and k-meshes, with no correction. The electrons' responses are plain r²SCAN's. The spectrum is of independent electrons on a finer mesh, with the empty bands raised by HSE06's shift. Tauc's line is fitted where α is 30,000 to 200,000 per cm, and no gap is given where it ends well below the cells' lowest transitions. The index is at 633 nm, from ε∞ in a finite field, with that spectrum's dispersion.", "check_against_measurements": {"summary": "Against measurements on dense films and bulk glasses of oxides and oxynitrides, this method's mean error, and its root-mean-square error in a change, were: density 1% low and 5% (45 cases); Young's modulus 18% low and 21% (29 cases); index 1% high and 3% (34 cases); dielectric constant κ 3% low and 37% (76 cases); Tauc gap 13% low and 23% (31 cases, and 1 with no value). Over amorphous materials of all sorts, they were 1% high and 2% for 50 bond lengths, and 1% high and 13% for 53 coordination numbers. No formation energy or thermal conductivity was compared.", "properties": {"density": {"bar": "met", "least_change_taken_as_resolved": "12%"}, "Young's modulus": {"bar": "missed, with an error in a change of 21% (23% among films), against a bar of 11% and 64% for predicting no change", "least_change_taken_as_resolved": "26%"}, "refractive index": {"bar": "missed, with an error in a change of 4.1% among films, against a bar of 3.5% and 19% for predicting no change", "least_change_taken_as_resolved": "7%"}, "dielectric constant κ": {"bar": "missed, with an error in a change of 37% (45% among films), against a bar of 15% and 90% for predicting no change", "least_change_taken_as_resolved": "45%"}, "Tauc gap": {"bar": "missed, with an error in a change of 23%, against a bar of 9% and 39% for predicting no change", "least_change_taken_as_resolved": "26%"}, "mean bond length": {"bar": "missed, with an error in a change of 2.7% among films, against a bar of 2% and 22% for predicting no change", "least_change_taken_as_resolved": "4%"}, "mean coordination number": {"bar": "missed, with an error in a change of 13% (15% among films), against a bar of 10% and 69% for predicting no change", "least_change_taken_as_resolved": "17%"}}}, "density_g_per_cm3": {"mean": 2.842, "standard_error": 0.006, "cells": 6}, "youngs_modulus_gpa": {"mean": 114.461, "standard_error": 5.224, "cells": 6}, "refractive_index": {"mean": 1.606, "standard_error": 0.003, "cells": 4}, "static_dielectric_constant": {"mean": 7.025, "standard_error": 0.289, "cells": 4}, "tauc_gap_ev": {"mean": 5.97, "standard_error": 0.062, "cells": 4}, "mean_coordination": {"mean": 4.277, "standard_error": 0.03, "cells": 6}, "mean_bond_length_angstrom": {"mean": 1.747, "standard_error": 0.005, "cells": 6}, "formation_energy_ev_per_atom": {"mean": -3.102, "standard_error": 0.006, "cells": 6}, "reuss_lower_bound_on_youngs_modulus_gpa": 105.983, "neighbours": {"Al": {"O": {"number": 4.407, "median_distance_angstrom": 1.802}}, "O": {"Al": {"number": 1.772, "median_distance_angstrom": 1.802}, "Si": {"number": 0.796, "median_distance_angstrom": 1.624}}, "Si": {"O": {"number": 4.014, "median_distance_angstrom": 1.624}}}, "spectrum": {"note": "Near and below the gap it includes the defect states that so fast a quench leaves.", "photon_energy_ev": [5.0, 5.5, 6.0, 6.5, 7.0, 7.5, 8.0, 8.5, 9.0], "epsilon_2": [0.0, 0.003, 0.022, 0.06, 0.151, 0.32, 0.49, 0.651, 0.854]}, "notes_on_the_results": {"remarks": ["HSE06's highest filled and lowest empty levels at Γ, which may be a defect's, lie 5.33, 5.59, 5.21, 5.70 eV apart in the cells. It puts the six levels on each side of the gap 1.14 eV further apart, on average, than r²SCAN does.", "Tauc's line is fitted to the cells' mean r²SCAN spectrum of independent electrons, raised by that much, where α is 30,000 to 200,000 cm⁻¹. α first reaches 10,000 cm⁻¹ at 6.45 eV and 100,000 cm⁻¹ at 7.95 eV.", "The cells' own indices are 1.611, 1.606, 1.611, 1.598, and those cells' mean density is 2.838 g/cm³."]}, "run_times": ["melt and quench on the learned potential PET-MAD-S 1.6, 4 runs (96 to 101 atoms): 2,805 to 3,543 s each on 4 vCPUs (Intel Xeon).", "r²SCAN+rVV10 relaxation in VASP, 6 runs (96 to 104 atoms): 166 to 323 s each on 16 vCPUs (AMD EPYC, Intel Xeon).", "r²SCAN response to a field in VASP, 4 runs (96 to 104 atoms): 669 to 957 s each on 16 vCPUs (AMD EPYC, Intel Xeon).", "r²SCAN+rVV10 force constants in VASP, 4 runs (96 to 104 atoms): 346 to 507 s each on 16 vCPUs (AMD EPYC).", "r²SCAN+rVV10 elastic constants in VASP, 6 runs (96 to 104 atoms): 519 to 802 s each on 16 vCPUs (AMD EPYC, Intel Xeon).", "HSE06 levels in VASP, 4 runs (96 to 104 atoms): 107 to 150 s each on 16 vCPUs (AMD EPYC, Intel Xeon).", "r²SCAN optical spectrum in VASP, 4 runs (96 to 104 atoms): 304 to 625 s each on 16 vCPUs (AMD EPYC, Intel Xeon).", "r²SCAN response to a field in VASP (again, by damped steps, as the Born charges had missed their sum rule) (101 atoms): 939 s on 16 vCPUs (Intel Xeon).", "melt and quench on the learned potential PET-MAD-S 1.6 (with VASP's single points, to correct its pressure), 2 runs (104 atoms): 7,001 to 7,084 s each on 4 vCPUs (AMD EPYC)."]}